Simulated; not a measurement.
{"formula": "Na3Y(CO3)3", "space_group": "Ama2", "property": "orbital make-up of the electronic states", "method": {"name": "r²SCAN, with Löwdin's projections of the states", "program": "our DFT code", "known_error": "In our tests on 61 crystals, our DFT code and VASP agreed within 0.05 eV on a centre and 1 point on a share nine times in ten, but another choice of orbitals often changes a share by 10 to 60% of itself, and typically moves a centre by 0.1 eV, or by 0.3 for an early metal's d and 0.7 for a metal's p."}, "notes": ["Our DFT code projects the states on free atoms' orbitals, made orthogonal by Löwdin's method, and our own script averages over energy, so counts and shares are approximate.", "A shell's centre is the mean energy of the middle 80% of its filled states, over all its element's atoms, and its marks are the means around their 10% and 90% points. Its count includes its share of the bonds, so a formally empty shell has one too.", "What a shell has below the lowest energy that is counted, as in the 2s bands of N, O and F, is left out, so its count can be short.", "Energies are from the valence-band top, and states are counted down to −12 eV. A shell may have gaps between its marks, so its centre is a mean and needn't be a level. Weight in a distant band can pull a mark far out, and the centre too.", "The shares of the highest filled and the lowest empty state are means over any states that are degenerate with them. Those within 0.3 eV can differ, since a flatter band nearby can outweigh that state.", "The rest of the states lies in shells that aren't named, such as most elements' outer s, or in no orbital, as between the atoms. At the lowest empty state it is so large that the named shells are a poor description. Most metals' empty p shells aren't projected on, so their neighbours' counts and shares take in part of that weight.", "The d shell of Y is wide enough to take in part of the neighbours' states, so its weight in the filled states can be too high.", "The remaining notes are on the crystal's structure and ground state.", "The gap in r²SCAN is typically 20 to 30% too narrow, by our tests."], "values": {"filled_shells": {"Y 4d": {"electrons_per_atom": 1.1, "centre_eV": -3.62, "lower_mark_eV": -7.1, "upper_mark_eV": -0.6}, "C 2p": {"electrons_per_atom": 1.4, "centre_eV": -5.78, "lower_mark_eV": -6.4, "upper_mark_eV": -5.2}, "O 2p": {"electrons_per_atom": 4.8, "centre_eV": -2.95, "lower_mark_eV": -6.8, "upper_mark_eV": -0.6}}, "shares_within_0.3_eV_of_the_valence_band_top_percent": {"O 2p": 97, "Y 4d": 2, "the rest": 1}, "shares_within_0.3_eV_of_the_conduction_band_bottom_percent": {"Y 4d": 41, "C 2p": 27, "O 2p": 15, "the rest": 17}, "shares_of_the_highest_filled_state_percent": {"O 2p": 98, "Y 4d": 1, "the rest": 1}, "shares_of_the_lowest_empty_state_percent": {"Y 4d": 5, "C 2p": 1, "the rest": 94}}, "structure": {"cell": {"a": 9.85, "b": 10.883, "c": 7.03}, "sites": [["Na", "4a", 0, 0, 0], ["Na", "4b", 0.25, 0.0189, 0.3154], ["Na", "4b", 0.25, 0.2967, 0.4292], ["Y", "4b", 0.25, 0.2281, 0.9279], ["C", "4b", 0.25, 0.0129, 0.7019], ["C", "8c", 0.0016, 0.293, 0.7553], ["O", "4b", 0.25, 0.0116, 0.888], ["O", "4b", 0.25, 0.1183, 0.6208], ["O", "4b", 0.25, 0.4126, 0.1079], ["O", "8c", 0.0135, 0.191, 0.8434], ["O", "8c", 0.1099, 0.3586, 0.732], ["O", "8c", 0.1139, 0.1686, 0.1957]], "relaxed_in": "r²SCAN", "starting_structure": "a measured one from the Crystallography Open Database"}, "ground_state": {"method": "r²SCAN", "program": "our DFT code", "energy_above_hull_meV_per_atom": 0, "magnetic_order": "none"}, "run_times": {"this_property": ["Our DFT code, r²SCAN single point with density of states (32 atoms, 75 k-points, 600-point k-mesh for the density of states): 83 s on 16 vCPUs (AMD EPYC)."]}}